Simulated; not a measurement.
{"formula": "Hf2Co12P7", "space_group": "P-6", "property": "magnetic ground state among collinear orders", "method": {"name": "r²SCAN", "program": "dft", "known_error": "On metals of V to Ni other than oxides and halides in our tests, it told rightly whether a magnet has a net moment or is an antiferromagnet in 82 of 96, made strong magnets' net moments 14% too large on average, and gave moments to 13 of 22 that have no magnetic order. Its competing phases and elements may have used one too. Put on one zero, their energies agreed within 0.13 meV per atom in nine of ten, but about one magnetic run in fifty ended in another state."}, "notes": ["The moments are spins alone, and a site's is that within a sphere whose radius is about 0.4 of its atom's shortest bond.", "A label such as Hf1 counts that element's sites, in the structure's order.", "The values with spin–orbit coupling rest on a further run, with no atom moved and the spins started along c. All the others leave it out.", "The polarisation is averaged over about 0.1 eV.", "Moments that are too large can reverse the polarisation's sign, as they do in iron.", "In our tests r²SCAN made most magnetic metals' net moments too large, a few by over half. A weak moment can be several times too large, and even a large one may not be real."], "caution": "Some of these results are doubtful; see the notes after them.", "structure": {"cell": {"a": 8.827, "c": 3.527}, "sites": [["Hf", "1a", 0, 0, 0], ["Hf", "1d", "1/3", "2/3", 0.5], ["Co", "3j", 0.1039, 0.3968, 0], ["Co", "3j", 0.3915, 0.2137, 0], ["Co", "3k", 0.0508, 0.7712, 0.5], ["Co", "3k", 0.5338, 0.099, 0.5], ["P", "1e", "2/3", "1/3", 0], ["P", "3j", 0.0785, 0.6278, 0], ["P", "3k", 0.2576, 0.0421, 0.5]], "relaxed_in": "r²SCAN", "starting_structure": "a calculated one from the Materials Cloud three-dimensional crystals database, as copied in the data set Massive Atomic Diversity"}, "values": {"magnetic_order": "ferromagnetic", "kind_of_order_is_decided_in_this_method": true, "net_moment_μB_per_formula_unit": 7.23, "magnetisation_T": 0.35, "site_moments_μB": {"Hf1": 0.05, "Co1": 0.5, "Co2": 0.48, "Co3": 0.43, "Co4": 1.24, "P1": -0.04}, "spin_polarisation_at_fermi_level_percent": 37, "with_spin_orbit": {"sizes_of_spin_moments_μB": {"Co": {"from": 0.43, "to": 1.24}}, "net_spin_moment_μB_per_formula_unit": 7.24}, "without_it_on_the_same_k_points": {"sizes_of_spin_moments_μB": {"Co": {"from": 0.43, "to": 1.25}}, "net_spin_moment_μB_per_formula_unit": 7.24}, "list_of_orders": [{"order": "parallel spins", "energy_meV_per_magnetic_atom": 0}, {"order": "spins opposed in none of the Co2–Co4 pairs at 2.65 Å, 2/3 of the Co4–Co4 pairs at 3.11 Å and none at 3.53 Å (0.5 to 1.4 μB on only 7/9 of the Co)", "energy_meV_per_magnetic_atom": 62}, {"order": "spins opposed in half of the Co2–Co4 pairs at 2.65 Å, none of the Co4–Co4 pairs at 3.11 Å and all at 3.53 Å (0.2 to 1.4 μB on only 2/3 of the Co)", "energy_meV_per_magnetic_atom": 153}]}, "ground_state": {"method": "r²SCAN", "program": "dft", "energy_above_hull_meV_per_atom": 0}, "notes_on_the_results": {"notes": ["By their coarse meshes of k-points, the list's energies can be several meV off.", "This is the lowest state found from 15 collinear starts. The list's distances and energies, per magnetic atom, are from rougher runs with fewer k-points, on the structure relaxed from parallel spins. With the two compared states relaxed and with the full k-points, the best other state lies 55 meV per magnetic atom higher. The list leaves out further states, from +155 up. The atoms that count as magnetic here are 1/4 of the Co.", "The minority spin has a gap of 0.06 eV, with the Fermi level within 0.05 eV of its lower edge."]}}